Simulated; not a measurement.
{"formula": "Ti4MnPd3", "space_group": "P4/mmm", "property": "altermagnetism and spin splitting", "method": {"name": "r²SCAN", "program": "dft", "known_error": "Its classing of a given order agreed with a second analysis for all 137 antiferromagnets in our tests, so it is as sure as the calculated order and structure."}, "notes": ["The remaining notes are on the crystal's structure and ground state.", "r²SCAN can give a metal moments that are too large, or that the real one lacks, and can choose the wrong order."], "caution": "The crystal's structure or ground state is in some doubt; see the notes after the results.", "values": {"is_altermagnet": false, "largest_spin_moment_within_a_sphere_μB": 0.86}, "structure": {"cell": {"a": 2.933, "c": 13.895}, "sites": [["Ti", "2g", 0, 0, 0.1037], ["Ti", "2g", 0, 0, 0.367], ["Mn", "1c", 0.5, 0.5, 0], ["Pd", "1d", 0.5, 0.5, 0.5], ["Pd", "2h", 0.5, 0.5, 0.2309]], "relaxed_in": "r²SCAN", "starting_structure": "a calculated one from the Alexandria database"}, "ground_state": {"method": "r²SCAN", "program": "dft", "energy_above_hull_meV_per_atom": 13, "magnetic_order": "antiferromagnetic", "kind_of_order_is_decided_in_this_method": false}, "notes_on_the_results": {"notes": ["In the calculated order, spins are parallel out to 9.99 Å, and opposed in all of the Ti2–Ti2 pairs at 10.20 Å and in none at 10.58 Å. An element's sites are numbered as they come in the structure. The real crystal's pattern can be another.", "It isn't an altermagnet, since a translation takes one spin's atoms to the other's, which makes the two spins' bands the same at every k-point. None of the orders that were searched is one.", "The remaining notes are on the crystal's structure and ground state.", "The magnetic order is undecided, since the lowest states are too close to rank with confidence."]}}